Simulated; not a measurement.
{"series": "an adatom's exchange into the top layer, as the face changes (dopant: Sc; its sublattice: cation sites; crystal: InN; cover: none)", "what_changes": "the face", "about": "These values are gathered from the members' own records, and the series may have further members that aren't given here. A pair of members is compared in the methods that have both. The methods disagree on it if two put it in opposite orders, each by more than any stated margin, and it's otherwise too close to tell if one is within that margin. Signs are counted likewise. A percentage is null where the mean size is within the margin. Agreement between methods doesn't show that they're right.", "quantities": [{"quantity": "the barrier from the lowest earlier minimum on the surface to the saddle, in eV", "methods_and_checks": ["Plane-wave PAW DFT on slabs in the DFT code, with no zero-point terms. A learned potential proposed the structures, r²SCAN+rVV10 converged them, and any other method is a single point on those. This sort of step hasn't been checked against measurements. Where 17 of our saddles' energies from the gas were set against experiments, mostly for small molecules on silicon and metals, r²SCAN+rVV10 was off by 0.38 eV on average (70% of their mean size), and too low in 16. On the same structures the error was 0.30 eV (55%) in rev-vdW-DF2, 0.28 eV (51%) in RPBE. RPBE has no dispersion term, so can put a state that dispersion binds, as it does a large adsorbed molecule, far too high. The methods' agreement is therefore also counted without it."], "members": [{"member": "(10-10)", "note": "The program warned of one of its states in HSE06-D3(BJ).", "r²SCAN+rVV10": 0.25, "HSE06-D3(BJ)": 0.21, "rev-vdW-DF2": 0.25, "RPBE": 0.26}, {"member": "(11-20)", "note": "The program warned of one of its states in HSE06-D3(BJ).", "r²SCAN+rVV10": 0.05, "HSE06-D3(BJ)": 0.08, "rev-vdW-DF2": 0.03, "RPBE": 0.06}], "agreement": {"margin": 0.03, "all methods but RPBE": {"on_each_member's_sign": {"agree": 1, "disagree": 0, "too_close_to_tell": 1}, "on_each_pair's_order": {"agree": 1, "disagree": 0}}, "all methods": {"on_each_member's_sign": {"agree": 1, "disagree": 0, "too_close_to_tell": 1}, "on_each_pair's_order": {"agree": 1, "disagree": 0}}, "HSE06-D3(BJ) against r²SCAN+rVV10": {"on_each_member's_sign": {"agree": 2, "disagree": 0}, "on_each_pair's_order": {"agree": 1, "disagree": 0}, "mean_difference": -0.005, "mean_absolute_difference_as_percent_of_the_mean_size": 23.3, "mean_absolute_difference_in_changes_between_members_as_percent_of_their_mean_size": 35.0}, "rev-vdW-DF2 against r²SCAN+rVV10": {"on_each_member's_sign": {"agree": 1, "disagree": 0, "too_close_to_tell": 1}, "on_each_pair's_order": {"agree": 1, "disagree": 0}, "mean_difference": -0.01, "mean_absolute_difference_as_percent_of_the_mean_size": 6.7, "mean_absolute_difference_in_changes_between_members_as_percent_of_their_mean_size": 10.0}, "RPBE against r²SCAN+rVV10": {"on_each_member's_sign": {"agree": 2, "disagree": 0}, "on_each_pair's_order": {"agree": 1, "disagree": 0}, "mean_difference": 0.01, "mean_absolute_difference_as_percent_of_the_mean_size": 6.7, "mean_absolute_difference_in_changes_between_members_as_percent_of_their_mean_size": 0.0}}}, {"quantity": "the largest rise on the whole way from the reactants to the products, any desorption included, in eV", "methods_and_checks": ["Plane-wave PAW DFT on slabs in the DFT code, with no zero-point terms. A learned potential proposed the structures, r²SCAN+rVV10 converged them, and any other method is a single point on those. This sort of step hasn't been checked against measurements. Where 17 of our saddles' energies from the gas were set against experiments, mostly for small molecules on silicon and metals, r²SCAN+rVV10 was off by 0.38 eV on average (70% of their mean size), and too low in 16. On the same structures the error was 0.30 eV (55%) in rev-vdW-DF2, 0.28 eV (51%) in RPBE. RPBE has no dispersion term, so can put a state that dispersion binds, as it does a large adsorbed molecule, far too high. The methods' agreement is therefore also counted without it."], "members": [{"member": "(10-10)", "note": "The program warned of one of its states in HSE06-D3(BJ).", "r²SCAN+rVV10": 0.25, "HSE06-D3(BJ)": 0.21, "rev-vdW-DF2": 0.25, "RPBE": 0.26}, {"member": "(11-20)", "note": "The program warned of one of its states in HSE06-D3(BJ).", "r²SCAN+rVV10": 0.05, "HSE06-D3(BJ)": 0.08, "rev-vdW-DF2": 0.03, "RPBE": 0.06}], "agreement": {"margin": 0.03, "all methods but RPBE": {"on_each_member's_sign": {"agree": 1, "disagree": 0, "too_close_to_tell": 1}, "on_each_pair's_order": {"agree": 1, "disagree": 0}}, "all methods": {"on_each_member's_sign": {"agree": 1, "disagree": 0, "too_close_to_tell": 1}, "on_each_pair's_order": {"agree": 1, "disagree": 0}}, "HSE06-D3(BJ) against r²SCAN+rVV10": {"on_each_member's_sign": {"agree": 2, "disagree": 0}, "on_each_pair's_order": {"agree": 1, "disagree": 0}, "mean_difference": -0.005, "mean_absolute_difference_as_percent_of_the_mean_size": 23.3, "mean_absolute_difference_in_changes_between_members_as_percent_of_their_mean_size": 35.0}, "rev-vdW-DF2 against r²SCAN+rVV10": {"on_each_member's_sign": {"agree": 1, "disagree": 0, "too_close_to_tell": 1}, "on_each_pair's_order": {"agree": 1, "disagree": 0}, "mean_difference": -0.01, "mean_absolute_difference_as_percent_of_the_mean_size": 6.7, "mean_absolute_difference_in_changes_between_members_as_percent_of_their_mean_size": 10.0}, "RPBE against r²SCAN+rVV10": {"on_each_member's_sign": {"agree": 2, "disagree": 0}, "on_each_pair's_order": {"agree": 1, "disagree": 0}, "mean_difference": 0.01, "mean_absolute_difference_as_percent_of_the_mean_size": 6.7, "mean_absolute_difference_in_changes_between_members_as_percent_of_their_mean_size": 0.0}}}, {"quantity": "the reaction energy, in eV", "methods_and_checks": ["Plane-wave PAW DFT on slabs in the DFT code, with no zero-point terms. A learned potential proposed the structures, r²SCAN+rVV10 converged them, and any other method is a single point on those. This sort of step hasn't been checked against measurements. Where 17 of our saddles' energies from the gas were set against experiments, mostly for small molecules on silicon and metals, r²SCAN+rVV10 was off by 0.38 eV on average (70% of their mean size), and too low in 16. On the same structures the error was 0.30 eV (55%) in rev-vdW-DF2, 0.28 eV (51%) in RPBE. RPBE has no dispersion term, so can put a state that dispersion binds, as it does a large adsorbed molecule, far too high. The methods' agreement is therefore also counted without it."], "members": [{"member": "(10-10)", "note": "The program warned of one of its states in HSE06-D3(BJ).", "r²SCAN+rVV10": -1.67, "HSE06-D3(BJ)": -1.8, "rev-vdW-DF2": -1.67, "RPBE": -1.72}, {"member": "(11-20)", "r²SCAN+rVV10": -3.49, "HSE06-D3(BJ)": -3.55, "rev-vdW-DF2": -3.34, "RPBE": -3.31}], "agreement": {"margin": 0.03, "all methods but RPBE": {"on_each_member's_sign": {"agree": 2, "disagree": 0}, "on_each_pair's_order": {"agree": 1, "disagree": 0}}, "all methods": {"on_each_member's_sign": {"agree": 2, "disagree": 0}, "on_each_pair's_order": {"agree": 1, "disagree": 0}}, "HSE06-D3(BJ) against r²SCAN+rVV10": {"on_each_member's_sign": {"agree": 2, "disagree": 0}, "on_each_pair's_order": {"agree": 1, "disagree": 0}, "mean_difference": -0.095, "mean_absolute_difference_as_percent_of_the_mean_size": 3.7, "mean_absolute_difference_in_changes_between_members_as_percent_of_their_mean_size": 3.8}, "rev-vdW-DF2 against r²SCAN+rVV10": {"on_each_member's_sign": {"agree": 2, "disagree": 0}, "on_each_pair's_order": {"agree": 1, "disagree": 0}, "mean_difference": 0.075, "mean_absolute_difference_as_percent_of_the_mean_size": 2.9, "mean_absolute_difference_in_changes_between_members_as_percent_of_their_mean_size": 8.2}, "RPBE against r²SCAN+rVV10": {"on_each_member's_sign": {"agree": 2, "disagree": 0}, "on_each_pair's_order": {"agree": 1, "disagree": 0}, "mean_difference": 0.065, "mean_absolute_difference_as_percent_of_the_mean_size": 4.5, "mean_absolute_difference_in_changes_between_members_as_percent_of_their_mean_size": 12.6}}}]}